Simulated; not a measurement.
{"subject": "Diffusion of one Mg adatom on fcc Co(111)", "series": ["Adatoms on fcc Co(111), in which the adatom changes", "Mg adatoms on metals' close-packed faces, in which the substrate's metal changes"], "substrate": "The cell has Co₆₄ and one adatom, in 10.06 × 10.06 Å at 60°, and is 21.9 Å high. It was cut from the fcc crystal (a = 3.557 Å in RPBE), with close-packed rows along x, and its lowest 32 atoms are held. In RPBE the slab's moments of over 0.3 μB are all parallel. The clean slab was relaxed in each semilocal method, also from one random shake, which found nothing lower by over 0.02 eV. No other reconstruction was tried, whatever the real face does.", "method": {"RPBE": "Plane-wave PAW in the DFT code, with a cutoff of 420 eV (the middle of a smooth one), 3 × 3 k-points centred on Γ, Gaussian smearing of 0.15 eV extrapolated to zero, and a dipole correction. Spin is collinear, with a free moment. Each site and saddle is converged to 0.03 eV/Å on DFT's own forces, and each saddle's DFT curvature along its path is negative or nearly zero, unless a doubt says otherwise. Forces had an SCF tolerance of 1e-6 eV an atom, which is looser than the default. Each energy had the default, and the program's search for lower electronic states. In a magnetic slab that search keeps the order of the slab's moments.", "r²SCAN+rVV10": "Converged in the same way at its own lattice constant (-1.5%), with a cutoff of 510 eV. RPBE's points didn't give its barriers, so it had a search of its own, from those paths.", "search": "The learned potential PET-OMat-S v1.0.0, corrected to this case's 11 RPBE points, proposed the structures. From 6 unlike places it found 2 sites and traced 1 path between sites, and 5 exchanges with one surface atom, of which DFT followed the lowest if it came within about 0.6 eV of the hops. Every energy here is DFT's, but which sites a saddle joins, and the stability of each point in other directions, rest on that corrected potential. An exchange that DFT didn't follow can still end far below the adatom's lowest site.", "left_out": "The energies have no zero-point or thermal part, and no spin–orbit coupling. The cell is neutral, and the surface has no defects but those named."}, "known_errors": ["Against 87 measured barriers on flat faces, mostly of metals, r²SCAN+rVV10's median error is 26% (0.08 eV), more often too high than too low, which misses our mark of 20%. Between cases that share an adatom or a substrate and differ by over 0.1 eV, it has the right order in 169 of 186 pairs, with a mean error of 47% of the mean difference. The measurements have errors too, and those of different laboratories sometimes differ severalfold. On the 67 that all three have, the median errors are 25% in r²SCAN+rVV10, 26% in PBEsol and 19% in RPBE.", "Against 26 measured adsorption energies of metal atoms, nearly all on metals, r²SCAN+rVV10's median error is 26% (0.53 eV; always guessing the measured median gives 15%), and it binds too strongly in 21. That misses our mark of 10%.", "A harder search from other starts, begun on another potential, was made for 24 random cases of this sort. It changed none of 31 barriers by over 0.03 eV, and 2 more had a value in only one of the searches. Rearranged structures are only met by chance, and it met one over 0.1 eV below the usual search's lowest in 1 of those cases. In one its lowest site was 1.6 eV (20%) higher.", "In 15 random cases on flat metals, two more layers with a finer k-mesh and more vacuum changed barriers by a mean of 0.01 eV (2% of their mean size) and at most 0.03 eV, and adsorption energies by a mean of 0.04 eV (1% or less of their mean size) and at most 0.14 eV. In 1 case the larger cell gave no barrier. In one more the two cells' lowest sites were unlike structures, 2.8 eV apart.", "In 11 random cases on flat metals, a wider cell changed barriers by a mean of 0.01 eV (3% of their mean size) and at most 0.07 eV, and adsorption energies by a mean of 0.04 eV (1% of their mean size) and at most 0.11 eV. In one more the two cells' lowest sites were unlike structures, 1.1 eV apart."], "meanings": "An adsorption energy is from the clean slab and the free atom, and is negative where the atom binds. A barrier for hopping is the highest saddle on the lowest route that was found from the adatom's lowest site to a copy of it, less that site's energy. A structure counts as rearranged, and not as a site, if an atom of the slab has left its place, or if the adatom lies over 2 Å below where it would touch the slab from above (by covalent radii).", "energies_eV": {"barrier for hopping, in the easiest direction": {"RPBE": 0.027, "r²SCAN+rVV10": 0.053}, "adsorption energy": {"RPBE": -1.633, "r²SCAN+rVV10": -2.461}}, "rates_per_second": {"about": "At 25, 100, 250 and 400 °C, for crossing one copy of that saddle from the site that its barrier counts from, by transition-state theory with no tunnelling or recrossing. Every method takes RPBE's prefactors, which treat the adatom alone, on a held slab, as a quantum harmonic oscillator. The prefactors haven't been checked against measurements, and an error of 0.1 eV in a barrier changes a rate 49-fold at 25 °C and 5.6-fold at 400 °C.", "hopping, in the easiest direction": {"prefactor": "1.8e12, 1.8e12, 1.8e12, 1.8e12 (from vibrations of 2.3, 2.4 and 7.1 THz at the site, and 3.1 and 7.2 THz across the saddle)", "RPBE": "6.3e11, 7.8e11, 9.9e11, 1.1e12", "r²SCAN+rVV10": "2.3e11, 3.5e11, 5.6e11, 7.2e11"}}, "routes_in_RPBE": {"barrier for hopping, in the easiest direction": "Routes of this height span the whole plane. On the corrected potential one of them has 2 moves, of 1.4 and 1.5 Å, and advances by (1.3, 2.2) Å."}, "sites_and_saddles_in_RPBE": {"lowest site": {"place": "an fcc hollow (above no atom of the second layer)", "nearest_neighbours_A": "1 Co at 2.60, 2 Co at 2.61", "height_over_the_clean_slab's_outermost_atom_A": 2.14, "most_displaced_atom_of_the_slab": "Co, by 0.03 Å", "adatom's_Bader_charge_e": 1.05, "adatom's_Hirshfeld_moment_muB_along_the_top_layer's": 0.03, "change_in_the_work_function_eV": -1.02, "atoms_around_the_adatom_A": "Mg 0.00 0.00 0.00; Co 0.00 1.46 -2.15; Co 1.27 -0.75 -2.15; Co -1.27 -0.75 -2.15; Co 2.50 1.43 -2.11; Co -2.50 1.43 -2.11; Co 0.00 -2.90 -2.11"}, "saddle of the hop": {"energy_over_the_lowest_site_eV": 0.027, "place": "a bridge", "nearest_neighbours_A": "2 Co at 2.54, 1 Co at 2.91", "height_over_the_clean_slab's_outermost_atom_A": 2.14, "most_displaced_atom_of_the_slab": "Co, by 0.05 Å", "adatom's_Bader_charge_e": 1.04, "adatom's_Hirshfeld_moment_muB_along_the_top_layer's": 0.03, "change_in_the_work_function_eV": -1.02, "adatom's_rough_share_of_the_motion_along_the_path": 0.99, "atoms_around_the_adatom_A": "Mg 0.00 0.00 0.00; Co -1.28 0.14 -2.18; Co 1.30 0.14 -2.18; Co 0.01 -2.01 -2.11; Co 0.01 2.29 -2.10; Co -2.50 -2.03 -2.12; Co 2.52 -2.03 -2.12; Co -2.50 2.32 -2.13; Co 2.52 2.32 -2.13; Co 0.01 -0.59 -4.14"}, "other site 1": {"energy_over_the_lowest_site_eV": 0.018, "place": "an hcp hollow (above an atom of the second layer)", "nearest_neighbours_A": "1 Co at 2.60, 1 Co at 2.61, 1 Co at 2.62", "height_over_the_clean_slab's_outermost_atom_A": 2.14, "most_displaced_atom_of_the_slab": "Co, by 0.03 Å", "adatom's_Bader_charge_e": 1.04, "adatom's_Hirshfeld_moment_muB_along_the_top_layer's": 0.03, "change_in_the_work_function_eV": -1.02, "atoms_around_the_adatom_A": "Mg 0.00 0.00 0.00; Co -1.26 0.71 -2.16; Co 1.28 0.71 -2.16; Co 0.01 -1.48 -2.16; Co 0.01 2.87 -2.12; Co -2.49 -1.46 -2.12; Co 2.51 -1.46 -2.12; Co 0.01 -0.02 -4.14"}}, "in_the_other_searches": {"r²SCAN+rVV10": {"lowest site": {"place": "an fcc hollow (above no atom of the second layer)", "nearest_neighbours_A": "3 Co at 2.56", "size_of_the_adatom's_moment_muB": 0.06}, "saddle of the easiest hop": {"place": "an hcp hollow (above an atom of the second layer)", "nearest_neighbours_A": "1 Co at 2.56, 1 Co at 2.58, 1 Co at 2.59", "size_of_the_adatom's_moment_muB": 0.09}}}, "clean_surface": {"work_function_eV": {"RPBE": 4.82, "r²SCAN+rVV10": 5.2}, "top_layer's_d_band_centre_from_the_Fermi_level_eV": {"RPBE": {"Co": -1.34}}, "largest_Hirshfeld_moment_of_an_atom_muB": {"RPBE": 1.76, "r²SCAN+rVV10": 1.86}}, "free_atom": {"moment_muB": {"RPBE": 0.0, "r²SCAN+rVV10": 0.0}}, "run_times": ["r²SCAN+rVV10 relaxation of a bulk metal in the DFT code (1 atoms): 13 s on 8 vCPUs (AMD EPYC).", "r²SCAN+rVV10 relaxation of a clean slab (64 atoms): 470 s on 16 vCPUs (AMD EPYC).", "RPBE relaxation of a bulk metal in the DFT code (1 atoms): 6 s on 8 vCPUs (AMD EPYC).", "RPBE relaxation of a clean slab, 2 runs (64 atoms): 52 to 285 s each on 16 vCPUs (Intel Xeon).", "search for sites and paths on the learned potential PET-OMat-S v1.0.0 (65 atoms): 101 s on 8 vCPUs (Intel Xeon).", "RPBE single points that steer the search in the DFT code, 3 runs (65 atoms): 13 to 16 s each on one H100.", "search for sites and paths on the learned potential PET-OMat-S v1.0.0, corrected to the DFT points so far, 4 runs (65 atoms): 68 to 231 s each on 8 vCPUs (AMD EPYC, Intel Xeon).", "RPBE points that settle a minimum, and its search for lower states, in the DFT code, 2 runs (65 atoms): 30 to 32 s each on one H100.", "RPBE points that settle a saddle, and its search for lower states, in the DFT code (65 atoms): 32 s on one H100.", "RPBE single point of a clean slab, with the search for lower states, in the DFT code (64 atoms): 154 s on 16 vCPUs (AMD EPYC).", "RPBE states of a free atom in the DFT code (1 atoms): 7 s on 8 vCPUs (AMD EPYC).", "RPBE single points for the adatom's vibrations in the DFT code, 2 runs (65 atoms): 23 s each on one H100.", "r²SCAN+rVV10 single point of a clean slab, with the search for lower states, in the DFT code (64 atoms): 532 s on 16 vCPUs (Intel Xeon).", "r²SCAN+rVV10 states of a free atom in the DFT code (1 atoms): 47 s on 8 vCPUs (AMD EPYC).", "r²SCAN+rVV10 points that settle a minimum, and its search for lower states, in the DFT code, 2 runs (65 atoms): 32 to 34 s each on one H100.", "r²SCAN+rVV10 points that settle a saddle, and its search for lower states, in the DFT code (65 atoms): 66 s on one H100.", "r²SCAN+rVV10 single points that steer the search in the DFT code (65 atoms): 17 s on one H100."]}